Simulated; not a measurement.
{"formula": "Rb4OSe", "space_group": "Fddd", "property": "electric field gradients and quadrupole couplings", "method": {"name": "r²SCAN+rVV10", "program": "dft", "known_error": "In our tests on 74 crystals, 83 quadrupole couplings of various elements lay typically 10% from the measured ones, and within 25% four times in five, though small ones can be far off."}, "notes": ["The gradients are for atoms at rest. Vzz is the tensor's principal value of largest size. A coupling is the size of eQVzz/h, for the isotope's tabulated quadrupole moment Q (Stone, IAEA, INDC(NDS)-0833, 2021).", "The remaining notes are on the crystal's structure and ground state.", "The gap in r²SCAN+rVV10 is typically 20 to 30% too narrow, by our tests."], "values": {"sites": {"Rb": {"Vzz_1e21_V_per_m2": -5.35, "asymmetry": 0.35, "Vzz_axis": "towards a neighbouring O", "isotope": "87Rb", "quadrupole_coupling_size_MHz": 17.3, "highest_NQR_line_MHz": 8.81}, "O": {"Vzz_1e21_V_per_m2": 3.61, "asymmetry": 0.46, "isotope": "17O", "quadrupole_coupling_size_MHz": 2.23, "highest_NQR_line_MHz": 0.645}, "Se": {"Vzz_1e21_V_per_m2": -0.94, "asymmetry": 0.08}}}, "structure": {"origin_choice": 2, "cell": {"a": 9.954, "b": 11.358, "c": 14.289}, "sites": [["Rb", "32h", 0.088, 0.3746, 0.501], ["O", "8a", 0.125, 0.125, 0.125], ["Se", "8b", 0.125, 0.125, 0.625]], "relaxed_in": "r²SCAN+rVV10", "starting_structure": "a calculated one from the Alexandria database"}, "ground_state": {"method": "r²SCAN+rVV10", "program": "dft", "energy_above_hull_meV_per_atom": 74, "magnetic_order": "none"}, "run_times": {"this_property": ["r²SCAN+rVV10 single point with electric field gradients (12 atoms, 96 k-points): 36 s on 4 vCPUs (Intel Xeon)."]}}